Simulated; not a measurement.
{"formula": "C13H18N2O3", "space_group": "P2_1", "property": "electric field gradients and quadrupole couplings", "method": {"name": "r²SCAN+rVV10", "program": "dft", "known_error": "In our tests on 74 crystals, 83 quadrupole couplings of various elements lay typically 10% from the measured ones, and within 25% four times in five, though small ones can be far off."}, "notes": ["The gradients are for atoms at rest. Vzz is the tensor's principal value of largest size. A coupling is the size of eQVzz/h, for the isotope's tabulated quadrupole moment Q (Stone, IAEA, INDC(NDS)-0833, 2021). A site's number counts its element's sites in the structure's order.", "Our tests had no ²H, and no ¹⁴N in a molecule. Where water or a CH₃, NH₃ or NH₄ group turns, a measured coupling is an average, and can be far smaller.", "The remaining notes are on the crystal's structure and ground state.", "In a crystal of molecules, the gap in r²SCAN+rVV10 was typically 35 to 45% narrower than by G₀W₀ in our tests."], "caution": "Some of these results are doubtful; see the notes after them.", "values": {"sites": {"C1": {"Vzz_1e21_V_per_m2": 1.75, "asymmetry": 0.2}, "C2": {"Vzz_1e21_V_per_m2": 2.08, "asymmetry": 0.29}, "C3": {"Vzz_1e21_V_per_m2": 2.35, "asymmetry": 0.16}, "C4": {"Vzz_1e21_V_per_m2": -3.07, "asymmetry": 0.38}, "C5": {"Vzz_1e21_V_per_m2": 4.52, "asymmetry": 0.07}, "C6": {"Vzz_1e21_V_per_m2": 2.25, "asymmetry": 0.43}, "C7": {"Vzz_1e21_V_per_m2": -2.96, "asymmetry": 0.47}, "C8": {"Vzz_1e21_V_per_m2": 3.64, "asymmetry": 0.35}, "C9": {"Vzz_1e21_V_per_m2": 3.67, "asymmetry": 0.23}, "C10": {"Vzz_1e21_V_per_m2": 1.62, "asymmetry": 0.49}, "C11": {"Vzz_1e21_V_per_m2": 2.21, "asymmetry": 0.11}, "C12": {"Vzz_1e21_V_per_m2": 2.63, "asymmetry": 0.4}, "C13": {"Vzz_1e21_V_per_m2": 4.58, "asymmetry": 0.14}, "H1": {"Vzz_1e21_V_per_m2": 2.66, "asymmetry": 0.08, "isotope": "2H", "quadrupole_coupling_size_MHz": 0.184, "highest_NQR_line_MHz": 0.142}, "H2": {"Vzz_1e21_V_per_m2": 2.63, "asymmetry": 0.07, "isotope": "2H", "quadrupole_coupling_size_MHz": 0.182, "highest_NQR_line_MHz": 0.139}, "H3": {"Vzz_1e21_V_per_m2": 2.94, "asymmetry": 0.07, "isotope": "2H", "quadrupole_coupling_size_MHz": 0.203, "highest_NQR_line_MHz": 0.156}, "H4": {"Vzz_1e21_V_per_m2": 2.88, "asymmetry": 0.09, "isotope": "2H", "quadrupole_coupling_size_MHz": 0.199, "highest_NQR_line_MHz": 0.153}, "H5": {"Vzz_1e21_V_per_m2": 2.73, "asymmetry": 0.09, "isotope": "2H", "quadrupole_coupling_size_MHz": 0.188, "highest_NQR_line_MHz": 0.145}, "H6": {"Vzz_1e21_V_per_m2": 2.92, "asymmetry": 0.08, "isotope": "2H", "quadrupole_coupling_size_MHz": 0.202, "highest_NQR_line_MHz": 0.155}, "H7": {"Vzz_1e21_V_per_m2": 2.69, "asymmetry": 0.07, "isotope": "2H", "quadrupole_coupling_size_MHz": 0.186, "highest_NQR_line_MHz": 0.143}, "H8": {"Vzz_1e21_V_per_m2": 2.54, "asymmetry": 0.08, "isotope": "2H", "quadrupole_coupling_size_MHz": 0.176, "highest_NQR_line_MHz": 0.135}, "H9": {"Vzz_1e21_V_per_m2": 2.81, "asymmetry": 0.09, "isotope": "2H", "quadrupole_coupling_size_MHz": 0.194, "highest_NQR_line_MHz": 0.15}, "H10": {"Vzz_1e21_V_per_m2": 2.59, "asymmetry": 0.07, "isotope": "2H", "quadrupole_coupling_size_MHz": 0.179, "highest_NQR_line_MHz": 0.138}, "H11": {"Vzz_1e21_V_per_m2": 2.52, "asymmetry": 0.05, "isotope": "2H", "quadrupole_coupling_size_MHz": 0.174, "highest_NQR_line_MHz": 0.133}, "H12": {"Vzz_1e21_V_per_m2": 2.66, "asymmetry": 0.08, "isotope": "2H", "quadrupole_coupling_size_MHz": 0.184, "highest_NQR_line_MHz": 0.142}, "H13": {"Vzz_1e21_V_per_m2": 2.63, "asymmetry": 0.05, "isotope": "2H", "quadrupole_coupling_size_MHz": 0.181, "highest_NQR_line_MHz": 0.139}, "H14": {"Vzz_1e21_V_per_m2": 2.68, "asymmetry": 0.08, "isotope": "2H", "quadrupole_coupling_size_MHz": 0.185, "highest_NQR_line_MHz": 0.143}, "H15": {"Vzz_1e21_V_per_m2": 2.74, "asymmetry": 0.11, "isotope": "2H", "quadrupole_coupling_size_MHz": 0.19, "highest_NQR_line_MHz": 0.147}, "H16": {"Vzz_1e21_V_per_m2": 2.71, "asymmetry": 0.04, "isotope": "2H", "quadrupole_coupling_size_MHz": 0.188, "highest_NQR_line_MHz": 0.143}, "H17": {"Vzz_1e21_V_per_m2": 2.61, "asymmetry": 0.05, "isotope": "2H", "quadrupole_coupling_size_MHz": 0.181, "highest_NQR_line_MHz": 0.137}, "H18": {"Vzz_1e21_V_per_m2": 2.73, "asymmetry": 0.09, "isotope": "2H", "quadrupole_coupling_size_MHz": 0.189, "highest_NQR_line_MHz": 0.146}, "O1": {"Vzz_1e21_V_per_m2": -18.6, "asymmetry": 0.86, "isotope": "17O", "quadrupole_coupling_size_MHz": 11.5, "highest_NQR_line_MHz": 3.12}, "O2": {"Vzz_1e21_V_per_m2": 17.4, "asymmetry": 0.68, "isotope": "17O", "quadrupole_coupling_size_MHz": 10.8, "highest_NQR_line_MHz": 3.0}, "O3": {"Vzz_1e21_V_per_m2": 17.3, "asymmetry": 0.65, "isotope": "17O", "quadrupole_coupling_size_MHz": 10.7, "highest_NQR_line_MHz": 3.01}, "N1": {"Vzz_1e21_V_per_m2": -10.4, "asymmetry": 0.3, "Vzz_axis": "at 44° to its shortest bond (to C)", "isotope": "14N", "quadrupole_coupling_size_MHz": 5.13, "highest_NQR_line_MHz": 4.23}, "N2": {"Vzz_1e21_V_per_m2": -11.4, "asymmetry": 0.38, "Vzz_axis": "at 80° to its shortest bond (to N)", "isotope": "14N", "quadrupole_coupling_size_MHz": 5.66, "highest_NQR_line_MHz": 4.78}}}, "structure": {"cell": {"a": 8.935, "b": 5.925, "c": 12.529, "beta": 107.26}, "sites": [["C", "2a", 0.0636, 0, 0.2233], ["C", "2a", 0.0635, 0.8268, 0.9388], ["C", "2a", 0.0959, 0.3291, 0.1192], ["C", "2a", 0.0944, 0.4947, 0.8345], ["C", "2a", 0.133, 0.1659, 0.7391], ["C", "2a", 0.161, 0.1683, 0.2007], ["C", "2a", 0.1602, 0.6629, 0.9155], ["C", "2a", 0.1985, 0.7471, 0.55], ["C", "2a", 0.2201, 0.3918, 0.478], ["C", "2a", 0.3274, 0.1807, 0.2591], ["C", "2a", 0.3537, 0.7231, 0.6409], ["C", "2a", 0.3752, 0.35, 0.5662], ["C", "2a", 0.3848, 0.8127, 0.0484], ["H", "2a", 0.0367, 0.0756, 0.7572], ["H", "2a", 0.0936, 0.2395, 0.6554], ["H", "2a", 0.1152, 0.8737, 0.2856], ["H", "2a", 0.1107, 0.9553, 1.001], ["H", "2a", 0.1181, 0.8541, 0.5775], ["H", "2a", 0.1699, 0.4589, 0.1006], ["H", "2a", 0.1563, 0.2339, 0.453], ["H", "2a", 0.2201, 0.8251, 0.4762], ["H", "2a", 0.2289, 0.0484, 0.7457], ["H", "2a", 0.2405, 0.4696, 0.4038], ["H", "2a", 0.3366, 0.6681, 0.7207], ["H", "2a", 0.3375, 0.7998, 0.1194], ["H", "2a", 0.3544, 0.2597, 0.6373], ["H", "2a", 0.3632, 0.9832, 0.0136], ["H", "2a", 0.3891, 0.3224, 0.2355], ["H", "2a", 0.4102, 0.8886, 0.6534], ["H", "2a", 0.4527, 0.2486, 0.5325], ["H", "2a", 0.5103, 0.7808, 0.0752], ["O", "2a", 0.1228, 0.5359, 0.5198], ["O", "2a", 0.1959, 0.3353, 0.8209], ["O", "2a", 0.3165, 0.6467, 0.9657], ["N", "2a", 0.3951, 0.0359, 0.3347], ["N", "2a", 0.4524, 0.5642, 0.6043]], "relaxed_in": "r²SCAN+rVV10", "starting_structure": "a measured one from the Crystallography Open Database"}, "ground_state": {"method": "r²SCAN+rVV10", "program": "dft", "energy_above_hull_meV_per_atom": 246, "magnetic_order": "none"}, "notes_on_the_results": {"notes": ["By Löwdin's projections, N1's p orbital along the axis of Vzz holds 1.58 electrons, and the two across it 1.10 each on average; N2's p orbital along the axis of Vzz holds 1.62 electrons, and the two across it 1.10 each on average. These counts move charge from anions to cations, so they compare only between sites with like neighbours, and to about 0.03 electron. In our tests such counts followed large changes of a gradient, but not always those of about 10%.", "Where the asymmetry is near 1, Vzz's sign and axis say little.", "The remaining notes are on the crystal's structure and ground state.", "Its volume ends 7% smaller than in the measured structure from which it began. The calculation leaves out thermal and zero-point expansion."]}, "run_times": {"this_property": ["r²SCAN+rVV10 single point with electric field gradients (72 atoms, 72 k-points): 39 s on 16 vCPUs (Intel Xeon).", "r²SCAN+rVV10 single point (72 atoms, 72 k-points): 48 s on 16 vCPUs (Intel Xeon).", "Together these used 23 vCPU-minutes."]}}